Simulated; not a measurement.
{"formula": "InSb(P2O7)2", "space_group": "Pna2_1", "property": "band gap", "method": {"name": "HSE06, without phonons or spin–orbit coupling, but for the values that name the coupling", "program": "dft"}, "notes": ["The change that spin–orbit coupling makes to the gap is from HSE06 made self-consistent with it."], "structure": {"cell": {"a": 7.955, "b": 16.154, "c": 7.999}, "sites": [["In", "4a", 0.0167, 0.1261, -0.0008], ["Sb", "4a", 0.0191, 0.3773, 0.5012], ["P", "4a", 0.0885, 0.5672, 0.6245], ["P", "4a", 0.0962, 0.8136, 0.897], ["P", "4a", 0.1064, 0.3294, 0.8858], ["P", "4a", 0.1252, 0.0753, 0.5965], ["O", "4a", 0.0053, 0.3216, 0.7183], ["O", "4a", 0.0206, 0.4101, 0.9675], ["O", "4a", 0.0194, 0.0042, 0.5418], ["O", "4a", 0.0346, 0.4244, 0.2741], ["O", "4a", 0.0547, 0.1586, 0.5108], ["O", "4a", 0.068, 0.2559, 0.9926], ["O", "4a", 0.0742, 0.7194, 0.8857], ["O", "4a", 0.1006, 0.855, 0.7317], ["O", "4a", 0.1279, 0.4746, 0.5991], ["O", "4a", 0.1428, 0.094, 0.7788], ["O", "4a", 0.1972, 0.567, 0.0174], ["O", "4a", 0.2126, 0.8519, 0.3611], ["O", "4a", 0.2433, 0.3297, 0.496], ["O", "4a", 0.2461, 0.6163, 0.637]], "relaxed_in": "r²SCAN", "starting_structure": "a calculated one from the Materials Project"}, "values": {"band_gap_eV": 5.32, "gap_type": "direct", "valence_top_at": "Γ", "conduction_bottom_at": "Γ", "least_direct_gap_eV": 5.32, "band_gap_with_spin_orbit_eV": 5.32, "least_direct_gap_with_spin_orbit_eV": 5.32}, "ground_state": {"method": "r²SCAN", "program": "dft", "energy_above_hull_meV_per_atom": 0, "band_gap_eV": 4.15, "band_gap_with_spin_orbit_eV": 4.15, "magnetic_order": "none"}, "notes_on_the_results": {"on_the_method": {"known_error": "In our tests on crystals other than halides to which it gave 4 to 6 eV, HSE06 missed 14 measured band gaps by 0.4 eV on average, nearly always too narrow, and 28 edges of absorption by as much, either way."}}, "run_times": {"this_property": ["HSE06 single point with band energies (80 atoms, 9 k-points, bands at 7 k-points): 3.6 min on 32 vCPUs (AMD EPYC).", "HSE06 single point (80 atoms, 9 k-points): 50 s on 32 vCPUs (AMD EPYC).", "HSE06+SOC single point (80 atoms, 9 k-points): 32 min on 8 vCPUs (AMD EPYC).", "Together these used 6.6 vCPU-hours."]}}